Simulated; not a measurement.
{"formula": "EuMoF6", "space_group": "R-3", "property": "Bader charges", "method": {"name": "r²SCAN+U (U = 2.7 eV on Mo), with Bader's analysis of the density", "program": "our DFT code", "known_error": "In our tests on over 100 crystals, our DFT code's and VASP's mean charges of an element differed by 0.01 e in the median, and by about 0.3 e at most, in perchlorates, where our DFT code's match a calculation with all the electrons."}, "notes": ["A Bader charge is not an oxidation state: in a salt it's usually smaller, and in an alloy it also counts how the atoms share the space.", "Our own script averages the atoms' charges, and gives any maximum of the density on a bond between two like atoms of a non-metal or metalloid to those atoms.", "Electrons between the atoms, as in an electride, count as an atom's unless the density has a maximum there.", "The remaining notes are on the crystal's structure and ground state.", "r²SCAN can make the volume of a compound of divalent Eu 5% too small. It also binds trivalent Eu too weakly, by about 0.6 eV for each Eu atom beyond its usual error, in our test against measurement.", "r²SCAN+U can choose the wrong magnetic order, or give one to a crystal that really has none."], "caution": "The crystal's structure or ground state is in some doubt; see the notes after the results.", "values": {"mean_charges_e": {"Eu": 2.22, "Mo": 2.32, "F": -0.76}, "mean_basin_volumes_Å3": {"Eu": 16.4, "Mo": 12.2, "F": 17.1}}, "structure": {"cell": {"a": 5.541, "c": 15.305}, "sites": [["Eu", "3a", 0, 0, 0], ["Mo", "3b", 0, 0, 0.5], ["F", "18f", 0.0213, 0.3884, 0.2452]], "relaxed_in": "r²SCAN+U (U = 2.7 eV on Mo)", "starting_structure": "a guess, made by putting other elements into another crystal's structure, and relaxing or resizing it with learned potentials"}, "ground_state": {"method": "r²SCAN+U", "program": "our DFT code", "energy_above_hull_meV_per_atom": 46, "magnetic_order": "ferromagnetic", "kind_of_order_is_decided_in_this_method": false}, "notes_on_the_results": {"notes": ["The basins leave out 3% of the cell, where the density is under 0.001 electrons per bohr³.", "The remaining notes are on the crystal's structure and ground state.", "Its Eu has a moment of about 6 μB, which marks it as trivalent, or nearly so. The real trivalent ion has no moment in its ground state, since its orbital moment, which is left out here, cancels its spin. r²SCAN+U also puts its one empty majority-spin 4f level at or just above the Fermi level, which closes any real gap or makes it far too narrow.", "The magnetic order is undecided, since the lowest states are too close to rank with confidence.", "In its magnetic order, a distortion strains the crystal by up to 2.5% and shifts atoms by up to 0.06 Å, which is averaged out in the structure that is given.", "r²SCAN puts europium's filled 4f states too high, which often closes a gap, and then makes its magnetic order unreliable. In that functional the crystal's electrons nearly fill whole bands, so the real one may well be a semiconductor."]}, "run_times": {"this_property": ["Our DFT code, r²SCAN+U single point with Bader charges (8 atoms, 768 k-points, spin-polarised): 2.6 min on 16 vCPUs (Intel Xeon)."]}}